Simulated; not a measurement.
{"formula": "Cs2TiI2Br4", "space_group": "I4/mmm", "property": "relaxed structure and formation energy", "method": {"name": "r²SCAN+rVV10", "program": "dft"}, "notes": ["A learned potential took the relaxation's first steps, and DFT finished it. No distortion of lower symmetry was looked for, except any that an order of spins or orbitals brings, so the crystal may be unstable against one.", "The values with spin–orbit coupling rest on a further run, with no atom moved. All the others leave it out.", "The hull is built from a list of measured and predicted phases of these elements, in the same method. Most of those were relaxed by a learned potential and then loosely by DFT, which in a few left the potential's cell as it was.", "In our tests the cohesive energies of 22 transition metals missed by 0.4 eV per atom on average, and a compound carries its elements' errors in proportion.", "Our list of phases has no other structure of this formula, so none was compared.", "The gap of a halide in r²SCAN+rVV10 is typically 25 to 35% too narrow, by our tests.", "With spin–orbit coupling a gap in r²SCAN+rVV10 is usually too narrow, so it needn't be nearer the real one than the gap without."], "values": {"formation_energy_eV_per_atom": -1.614, "energy_above_hull_meV_per_atom": 6, "cohesive_energy_eV_per_atom": 3.31, "band_gap_eV": 1.28, "gap_is_direct": false, "least_direct_gap_eV": 1.34, "density_g_per_cm3": 4.52, "volume_Å3_per_atom": 36.21, "magnetic_order": "none", "formation_energy_with_spin_orbit_eV_per_atom": -1.608, "band_gap_with_spin_orbit_eV": 1.08, "least_direct_gap_with_spin_orbit_eV": 1.12, "dimensions_of_bonding": 3, "is_polar": false, "nearest_neighbours_Å": {"Ti–Br": 2.51, "Ti–I": 2.78, "Cs–Br": 3.85}, "neighbours": {"Cs": "8 Br at 3.85 Å and 4 I at 3.90 Å [CsBr₈I₄ cuboctahedron]", "Ti": "4 Br at 2.51 Å and 2 I at 2.78 Å [TiBr₄I₂ octahedron]", "I": "1 Ti at 2.78 Å and 4 Cs at 3.90 Å", "Br": "1 Ti at 2.51 Å and 4 Cs at 3.85 Å"}, "lowest_mixture_of_other_formulas": [{"formula": "Cs2TiBr6", "space_group": "Fm-3m", "share_of_atoms": 0.667, "formation_energy_eV_per_atom": -1.765, "structure_is_by_analogy": true}, {"formula": "Cs2TiI6", "space_group": "Fm-3m", "share_of_atoms": 0.333, "formation_energy_eV_per_atom": -1.33, "structure_is_from": "the Materials Project"}], "energy_above_that_mixture_meV_per_atom": 6}, "measured": ["Measured on Cs2TiI2Br4 (phase not stated): band gap 1.38 eV."], "structure": {"cell": {"a": 7.8, "c": 10.711}, "sites": [["Cs", "4d", 0, 0.5, 0.25], ["Ti", "2a", 0, 0, 0], ["I", "4e", 0, 0, 0.2591], ["Br", "8h", 0.2276, 0.2276, 0]], "relaxed_in": "r²SCAN+rVV10", "before_relaxation": {"source": "a calculated one from the Alexandria database", "space_group": "I4/mmm", "cell": {"a": 8.083, "c": 11.142}, "sites": [["Cs", "4d", 0, 0.5, 0.25], ["Ti", "2a", 0, 0, 0], ["I", "4e", 0, 0, 0.2515], ["Br", "8h", 0.2209, 0.2209, 0]]}}, "notes_on_the_results": {"notes": ["The formation energy is relative to bcc Cs, ω-Ti (lower in r²SCAN+rVV10 than its usual form), solid I₂ and solid Br₂.", "No moments survive from a start with parallel spins.", "The band gap is indirect, from Γ to the zone-boundary point k = (0.5, 0.5, 0). The least direct gap lies at Γ. Here k is in the reciprocal axes of the conventional cell."], "on_the_method": {"known_error": "On compounds with a large volume per atom in our tests, it missed measured formation enthalpies by 0.06 eV per atom and volumes by 1.7% on average. Its competing phases and elements may have used any of our builds. Put on one zero, their energies agreed within 0.13 meV per atom in nine of ten, but about one magnetic run in fifty ended in another state."}}, "run_times": {"relaxation_and_ground_state": ["The learned potential PET-MAD, first guess at the structure, which DFT may not use (9 atoms): 11 s on 4 vCPUs (AMD EPYC).", "r²SCAN+rVV10 single point, 2 runs (9 atoms, 3×3×3 k-mesh): 8 s and 22 s (spin-polarised) on 4 vCPUs (Intel Xeon).", "r²SCAN+rVV10 relaxation (9 atoms, 3×3×3 k-mesh, 7 steps): 18 s on 4 vCPUs (Intel Xeon).", "r²SCAN+rVV10 relaxation (9 atoms, 5×5×5 k-mesh, 2 steps): 5 s on 16 vCPUs (AMD EPYC).", "r²SCAN+rVV10 single point with band energies, 2 runs (9 atoms, 3×3×3 k-mesh): 10 s (bands at 15 k-points) and 27 s (bands at 38 k-points) on 4 vCPUs (Intel Xeon).", "r²SCAN+rVV10+SOC single point with band energies, 2 runs (9 atoms, 3×3×3 k-mesh): 8 s (bands at 9 k-points) and 10 s (with a search for the band edges over many further k-points) on 16 vCPUs (AMD EPYC).", "Together these used 13 vCPU-minutes."]}}